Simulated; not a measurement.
{"series": "Selective deposition: a layer of each inhibitor on β-Si₃N₄(0001) with 6.0 OH and 6.0 NH per nm²", "what_changes": "the inhibitor", "about": "These values are gathered from the members' own records, and the series may have further members that aren't given here. A pair of members is compared in the methods that have both. The methods disagree on it if two put it in opposite orders, each by more than any stated margin, and it's otherwise too close to tell if one is within that margin. Signs are counted likewise. A percentage is null where the mean size is within the margin. Agreement between methods doesn't show that they're right.", "quantities": [{"quantity": "the energy of adding the first molecule, in eV", "methods_and_checks": ["Plane-wave PAW DFT on slabs in the DFT code, with no zero-point terms. Learned potentials proposed the packings, r²SCAN+rVV10 relaxed them, and any other method is a single point on those. Each energy is that of its own equation, and the full layer is by our own criterion. A lower packing may exist. This method's transition states missed our check against measurements: r²SCAN+rVV10 put 18 of 19, mostly of small molecules on silicon and metals, lower against the gas than experiments do, and was off by 0.38 eV on average (76% of their mean size, or 3.7 decades in a rate at 250 °C), and rev-vdW-DF2 by 0.30 eV (59%). A second check judged r²SCAN+rVV10's mean errors by pass marks that we fixed beforehand. Its measurements are mostly of small molecules, and its desorptions mostly of weakly bound ones, near 200 K. The 55 free-energy barriers to desorption from metals were 22% off, mostly too high, which passes, but is no better than guessing one value for all (rev-vdW-DF2 was 30% off, mostly too low, and misses). Without Au and Ag r²SCAN+rVV10's error is 32%, which would miss. The 31 on bare oxides and graphite were 18% off, which passes (rev-vdW-DF2 was 29% off, and misses). The 20 prefactors of desorption were 1.5 decades off, mostly too high, which only just passes, but is no better than guessing one value for all. The 16 free-energy barriers to a first reaction on metals were 26% off, mostly too low, which misses (rev-vdW-DF2 was 26% off, mostly too low, and misses). The 14 free-energy barriers to a layer's decomposition on metals were 51% off, mostly too high, which misses, and is no better than guessing one value for all (rev-vdW-DF2 was 50% off, and misses). The worst was four times too high, in a perfect layer that left its fragments no free site, and 3 more layers gave no value. The 10 chances that a precursor reacts at a collision were 4.2 decades off, too high in 8, which misses, and is no better than guessing one value for all (rev-vdW-DF2 was 4.0 decades off, too high in 8, and misses). About half of those references are our estimates from the dose that saturates a face, whereas the calculation is for its best site. The 12 chances that H₂ or CH₄ reacts at a collision with a metal were 1.6 decades off, too high in 12, which passes (rev-vdW-DF2 was 1.0 decades off, too high in 10, and passes). The 43 full layers' densities were 27% off, which misses. On metals the outcome was right for 42 of 43 molecules that react on heating, and 18 of 27 that leave whole, which misses. Another 5 of its slowest cases hadn't ended. No rate was checked for a precursor of Mo, Ru or Hf, on a native oxide, or for any precursor on a layer. These are calculated steps on ideal slabs, and no forecast of whether or where a film grows, even where the methods agree. A rule that we built on such steps called 22 of 50 published cases of selective deposition rightly (44%), where always saying “no selectivity” gets 25."], "members": [{"member": "Si(nPr)(OMe)₃ [trimethoxy(propyl)silane]", "note": "Si(nPr)(OMe)₃ + H* → SiC₅H₁₃O₂* + CH₄O, up to 2.0 per nm². Its own record lists a doubt.", "r²SCAN+rVV10": -0.86, "rev-vdW-DF2": -0.72, "optB88-vdW": -0.98, "HSE06-D3(BJ)": -0.93, "ωB97M-V": -0.99}, {"member": "SiMe₂(NMe₂)₂ [bis(dimethylamino)dimethylsilane]", "note": "SiMe₂(NMe₂)₂ + H* → SiC₄H₁₂N* + C₂H₇N, up to 2.0 per nm².", "r²SCAN+rVV10": -1.19, "rev-vdW-DF2": -1.08, "optB88-vdW": -1.27, "HSE06-D3(BJ)": -1.25, "ωB97M-V": -1.27}, {"member": "SiMe₃(NMe₂) [(dimethylamino)trimethylsilane]", "note": "SiMe₃(NMe₂) + H* → SiC₃H₉* + C₂H₇N, up to 2.0 per nm².", "r²SCAN+rVV10": -1.01, "rev-vdW-DF2": -0.94, "optB88-vdW": -1.08, "HSE06-D3(BJ)": -1.11, "ωB97M-V": -1.07}, {"member": "butanal", "note": "butanal + H* → C₄H₉O*, up to 6.0 per nm². Its own record lists a doubt.", "r²SCAN+rVV10": -0.89, "rev-vdW-DF2": -0.76, "optB88-vdW": -0.87, "HSE06-D3(BJ)": -0.92, "ωB97M-V": -0.93}], "agreement": {"margin": 0.03, "all methods": {"on_each_member's_sign": {"agree": 4, "disagree": 0}, "on_each_pair's_order": {"agree": 5, "disagree": 1}}, "rev-vdW-DF2 against r²SCAN+rVV10": {"on_each_member's_sign": {"agree": 4, "disagree": 0}, "on_each_pair's_order": {"agree": 5, "disagree": 0, "too_close_to_tell": 1}, "mean_difference": 0.112, "mean_absolute_difference_as_percent_of_the_mean_size": 11.4, "mean_absolute_difference_in_changes_between_members_as_percent_of_their_mean_size": 20.7}, "optB88-vdW against r²SCAN+rVV10": {"on_each_member's_sign": {"agree": 4, "disagree": 0}, "on_each_pair's_order": {"agree": 5, "disagree": 0, "too_close_to_tell": 1}, "mean_difference": -0.0625, "mean_absolute_difference_as_percent_of_the_mean_size": 7.3, "mean_absolute_difference_in_changes_between_members_as_percent_of_their_mean_size": 38.7}, "HSE06-D3(BJ) against r²SCAN+rVV10": {"on_each_member's_sign": {"agree": 4, "disagree": 0}, "on_each_pair's_order": {"agree": 5, "disagree": 0, "too_close_to_tell": 1}, "mean_difference": -0.065, "mean_absolute_difference_as_percent_of_the_mean_size": 6.6, "mean_absolute_difference_in_changes_between_members_as_percent_of_their_mean_size": 19.8}, "ωB97M-V against r²SCAN+rVV10": {"on_each_member's_sign": {"agree": 4, "disagree": 0}, "on_each_pair's_order": {"agree": 5, "disagree": 0, "too_close_to_tell": 1}, "mean_difference": -0.0775, "mean_absolute_difference_as_percent_of_the_mean_size": 7.8, "mean_absolute_difference_in_changes_between_members_as_percent_of_their_mean_size": 26.1}}}, {"quantity": "the mean energy of adding a molecule, up to the full layer, in eV", "methods_and_checks": ["Plane-wave PAW DFT on slabs in the DFT code, with no zero-point terms. Learned potentials proposed the packings, r²SCAN+rVV10 relaxed them, and any other method is a single point on those. Each energy is that of its own equation, and the full layer is by our own criterion. A lower packing may exist. This method's transition states missed our check against measurements: r²SCAN+rVV10 put 18 of 19, mostly of small molecules on silicon and metals, lower against the gas than experiments do, and was off by 0.38 eV on average (76% of their mean size, or 3.7 decades in a rate at 250 °C), and rev-vdW-DF2 by 0.30 eV (59%). A second check judged r²SCAN+rVV10's mean errors by pass marks that we fixed beforehand. Its measurements are mostly of small molecules, and its desorptions mostly of weakly bound ones, near 200 K. The 55 free-energy barriers to desorption from metals were 22% off, mostly too high, which passes, but is no better than guessing one value for all (rev-vdW-DF2 was 30% off, mostly too low, and misses). Without Au and Ag r²SCAN+rVV10's error is 32%, which would miss. The 31 on bare oxides and graphite were 18% off, which passes (rev-vdW-DF2 was 29% off, and misses). The 20 prefactors of desorption were 1.5 decades off, mostly too high, which only just passes, but is no better than guessing one value for all. The 16 free-energy barriers to a first reaction on metals were 26% off, mostly too low, which misses (rev-vdW-DF2 was 26% off, mostly too low, and misses). The 14 free-energy barriers to a layer's decomposition on metals were 51% off, mostly too high, which misses, and is no better than guessing one value for all (rev-vdW-DF2 was 50% off, and misses). The worst was four times too high, in a perfect layer that left its fragments no free site, and 3 more layers gave no value. The 10 chances that a precursor reacts at a collision were 4.2 decades off, too high in 8, which misses, and is no better than guessing one value for all (rev-vdW-DF2 was 4.0 decades off, too high in 8, and misses). About half of those references are our estimates from the dose that saturates a face, whereas the calculation is for its best site. The 12 chances that H₂ or CH₄ reacts at a collision with a metal were 1.6 decades off, too high in 12, which passes (rev-vdW-DF2 was 1.0 decades off, too high in 10, and passes). The 43 full layers' densities were 27% off, which misses. On metals the outcome was right for 42 of 43 molecules that react on heating, and 18 of 27 that leave whole, which misses. Another 5 of its slowest cases hadn't ended. No rate was checked for a precursor of Mo, Ru or Hf, on a native oxide, or for any precursor on a layer. These are calculated steps on ideal slabs, and no forecast of whether or where a film grows, even where the methods agree. A rule that we built on such steps called 22 of 50 published cases of selective deposition rightly (44%), where always saying “no selectivity” gets 25."], "members": [{"member": "Si(nPr)(OMe)₃ [trimethoxy(propyl)silane]", "note": "Si(nPr)(OMe)₃ + H* → SiC₅H₁₃O₂* + CH₄O, up to 2.0 per nm². Its own record lists a doubt.", "r²SCAN+rVV10": -0.83, "rev-vdW-DF2": -0.7, "optB88-vdW": -1.01, "HSE06-D3(BJ)": -0.93, "ωB97M-V": -0.99}, {"member": "SiMe₂(NMe₂)₂ [bis(dimethylamino)dimethylsilane]", "note": "SiMe₂(NMe₂)₂ + H* → SiC₄H₁₂N* + C₂H₇N, up to 2.0 per nm².", "r²SCAN+rVV10": -1.16, "rev-vdW-DF2": -1.04, "optB88-vdW": -1.28, "HSE06-D3(BJ)": -1.22, "ωB97M-V": -1.26}, {"member": "SiMe₃(NMe₂) [(dimethylamino)trimethylsilane]", "note": "SiMe₃(NMe₂) + H* → SiC₃H₉* + C₂H₇N, up to 2.0 per nm².", "r²SCAN+rVV10": -1.03, "rev-vdW-DF2": -0.97, "optB88-vdW": -1.14, "HSE06-D3(BJ)": -1.14, "ωB97M-V": -1.1}, {"member": "butanal", "note": "butanal + H* → C₄H₉O*, up to 6.0 per nm². Its own record lists a doubt.", "r²SCAN+rVV10": -0.73, "rev-vdW-DF2": -0.56, "optB88-vdW": -0.72, "HSE06-D3(BJ)": -0.68, "ωB97M-V": -0.81}], "agreement": {"margin": 0.03, "all methods": {"on_each_member's_sign": {"agree": 4, "disagree": 0}, "on_each_pair's_order": {"agree": 6, "disagree": 0}}, "rev-vdW-DF2 against r²SCAN+rVV10": {"on_each_member's_sign": {"agree": 4, "disagree": 0}, "on_each_pair's_order": {"agree": 6, "disagree": 0}, "mean_difference": 0.12, "mean_absolute_difference_as_percent_of_the_mean_size": 12.8, "mean_absolute_difference_in_changes_between_members_as_percent_of_their_mean_size": 22.8}, "optB88-vdW against r²SCAN+rVV10": {"on_each_member's_sign": {"agree": 4, "disagree": 0}, "on_each_pair's_order": {"agree": 6, "disagree": 0}, "mean_difference": -0.1, "mean_absolute_difference_as_percent_of_the_mean_size": 11.2, "mean_absolute_difference_in_changes_between_members_as_percent_of_their_mean_size": 38.9}, "HSE06-D3(BJ) against r²SCAN+rVV10": {"on_each_member's_sign": {"agree": 4, "disagree": 0}, "on_each_pair's_order": {"agree": 6, "disagree": 0}, "mean_difference": -0.055, "mean_absolute_difference_as_percent_of_the_mean_size": 8.5, "mean_absolute_difference_in_changes_between_members_as_percent_of_their_mean_size": 34.9}, "ωB97M-V against r²SCAN+rVV10": {"on_each_member's_sign": {"agree": 4, "disagree": 0}, "on_each_pair's_order": {"agree": 6, "disagree": 0}, "mean_difference": -0.103, "mean_absolute_difference_as_percent_of_the_mean_size": 10.9, "mean_absolute_difference_in_changes_between_members_as_percent_of_their_mean_size": 19.5}}}]}